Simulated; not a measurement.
{"formula": "YPO4", "space_group": "I4_1/amd", "property": "relaxed structure and ground state", "method": {"name": "PBEsol", "program": "VASP 6.6.1", "in_general": "The crystal is relaxed with density functional theory in VASP, a plane-wave PAW code, using PBEsol, a GGA functional, with spin. DFT starts from a learned potential's guess (PET-MAD or PET-OMat) where that lies near the starting structure, and from the starting structure too where the guess goes far. A few collinear magnetic orders are tried wherever a moment survives, and the relaxation keeps the starting symmetry unless such an order lowers it. All this is at 0 K, for perfectly ordered crystals, without zero-point energy, spin–orbit coupling, a Hubbard U or long-range dispersion forces. VASP gives the energies, forces and stresses, and our own optimiser moves the atoms and the cell, with the stress corrected for the finite cutoff."}, "structure": {"origin_choice": 2, "cell": {"a": 6.891, "c": 6.001}, "sites": [["Y", "4a", 0, 0.75, 0.125], ["P", "4b", 0, 0.25, 0.375], ["O", "16h", 0, 0.0746, 0.2139]], "relaxed_in": "PBEsol", "starting_structure": "a measured one from the Crystallography Open Database", "before_relaxation": {"space_group": "I4_1/amd", "origin_choice": 2, "cell": {"a": 6.882, "c": 6.018}, "sites": [["Y", "4a", 0, 0.75, 0.125], ["P", "4b", 0, 0.25, 0.375], ["O", "16h", 0, 0.0749, 0.2147]]}}, "values": {"volume_Å3_per_atom": 11.87, "density_g_per_cm3": 4.29, "formation_energy_eV_per_atom": -3.132, "band_gap_eV": 5.95, "least_direct_gap_eV": 6.06, "magnetic_order": "none"}, "measured": ["Measured at an unlisted temperature: a = 6.882 Å and c = 6.018 Å (Milligan et al., Inorganica Chimica Acta 60, 39, 1982; COD 1530427). The relaxed volume is the same. In the measured cell, the relaxed fractional coordinates put every atom within 0.01 Å of its measured place."], "notes_on_the_results": {"notes": ["Relaxed YPO₄: space group I4_1/amd, 12 atoms in the primitive cell, 11.87 Å³ per atom, 4.29 g/cm³", "Neighbours: Y has 8 O (4 at 2.30 and 4 at 2.37 Å) [distorted YO₈ triangular dodecahedron]. P has 4 O at 1.55 Å. O has 1 P at 1.55 Å and 2 Y at 2.30 and 2.37 Å. The shortest Y–Y distance is 3.76 Å.", "Formation energy: −3.132 eV per atom, from hcp Y (space group P6_3/mmc), black P (space group Cmce; measured enthalpies usually start from red P or else from white P, which lies higher) and O₂ molecules.", "Magnetism: no moments survive from a start with parallel spins.", "Band gap (PBEsol): 5.95 eV, indirect, from Γ to a point near k = (0.36, 0.36, 0). The least direct gap is 6.06 eV, at Γ. Here k is in the reciprocal axes of the conventional cell."]}, "run_times": {"this_calculation": ["VASP, PBEsol single point, 2 runs (12 atoms): 38 s (144 k-points) and 50 s (32 k-points, spin-polarised, light settings) on 16 vCPUs (AMD EPYC).", "The learned potential PET-OMat, finite-difference Hessian to precondition DFT's relaxation (12 atoms): 11 s on 4 vCPUs (AMD EPYC).", "VASP, PBEsol relaxation (12 atoms, 32 k-points, 3 steps): 64 s on 16 vCPUs (AMD EPYC).", "VASP, PBEsol single point with band energies (12 atoms, 4×4×4 k-mesh, bands at 99 k-points): 52 s on 16 vCPUs (Intel Xeon).", "Together these used 55 vCPU-minutes."]}}